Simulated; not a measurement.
{"material": "amorphous SiO₂/largely crystalline HfO₂ with an oxide layer of 75% Sc and 25% P", "family": "dipole layers between amorphous silica and largely crystalline hafnia", "design": {"dopant": "P", "codopant": "Sc", "share": 75}, "added_cations_1e14_per_cm2": {"P": 1.81, "Sc": 5.44}, "method": "Learned potentials made this structure. NEP89 quenched the two films, and PET-MAD relaxed them, and then, with every mass set to 25 u, melted the middle of the stack at 5000 K, held it at 3200 K for 4.5 ps, cooled it to 1400 K in 9 ps and then to 100 K, and relaxed it. r²SCAN at 500 eV (PAW, Γ point, dipole correction) then relaxed it for up to 12 steps, towards 0.12 eV/Å. Atoms tagged 0 stayed where the potentials put them, and those tagged 2 moved as one body. The undoped stacks' and crystalline oxides' values were calculated beforehand in the DFT code, with the same PAW files. A threshold shift is the vacuum step of a blank, which is the same stack with a layer of HfO₂, less this stack's. In trials with P alone, no chain of bonds joined the silica to the hafnia in 3 of 16 cells. The shift of such a cell is that of two separate faces with the oxide between them, and not of a bonded gate stack.", "check_against_measurements": "This method missed its check: for six elements, differences between mean shifts were 0.32 V off, where 0.25 was allowed and predicting no change gives 0.44. That supports a large change's direction, and not its size. The other quantities are unchecked. No measured shift was compared for P. Measured with Sc alone, in other stacks: −0.05 V for a whole film of its oxide, with fixed charge taken out (Adachi et al., ECS Transactions 11(4), 157, 2007).", "limits": "There is no silicon channel, gate metal or fixed charge, and the layer was put at the interface by hand. The potentials have no explicit long-range electrostatics. PET-MAD's energies favour large dipoles more than r²SCAN's do, so it probably exaggerates differences between layers. The slab's free faces can set its gap. The melt's height is fixed by an assumed volume for each oxide, which the added thickness mostly repeats.", "note": "This is one small glass. Its step scatters from glass to glass by 0.6 to 1.2 V, depending on the layer, so only the mean of many is a prediction. A state's shares are as the DFT code divides it among the atoms, and another division would give other shares.", "zero_of_the_shifts": "The blank only adds HfO₂ to HfO₂, which should shift nothing, yet its vacuum step lies 0.26 ± 0.05 V from that of the stack with no layer, for an unknown cause. So the zero of these shifts is unsure by about that much, and those from the blank were mostly more negative than the measured ones. This layer's mean shift is negative from the blank and positive from the stack with no layer, so the calculation doesn't show which way it moves a threshold.", "threshold_shift_of_all_cells_V": {"mean": -0.219, "standard_error": 0.077, "cells": 128, "mean_from_the_stack_with_no_layer": 0.046}, "r2SCAN": {"vacuum_step_hafnia_less_silica_eV": -1.181, "slab_gap_eV": 4.284, "highest_filled_state_shares": {"O": 0.93, "Si": 0.0, "Hf": 0.01, "Sc": 0.06, "P": 0.0}, "lowest_empty_state_shares": {"O": 0.37, "Si": 0.0, "Hf": 0.52, "Sc": 0.11, "P": 0.0}, "threshold_shift_V": -0.521, "largest_force_left_eV_per_angstrom": 0.106, "dopants": {"P": {"effective_coordination_number": 3.95, "oxygen_bond_angstrom": 1.543, "share_of_its_oxygens_on_Si": 0.12, "share_of_its_oxygens_on_Hf": 0.62}, "Sc": {"effective_coordination_number": 4.26, "oxygen_bond_angstrom": 2.051, "share_of_its_oxygens_on_Si": 0.1, "share_of_its_oxygens_on_Hf": 0.65}}, "Si_O_Si_bridges": 46, "oxygens_on_one_Si": 4, "O_O_bonds": 0}, "structure_from_the_learned_potentials": {"cell_angstrom": [10.5, 10.5, 29.0], "elements": "O O O O O Si Si Si Si O Si Si O O O O O O O O Si Si O O Si Si O O O O Si O O Si Si O O Si O O Si Si Si Si O Si O O O O O O Si Si O O O Si O O O O O Si O O O O O Si O O Hf O Hf Hf Hf Hf O O O O O O O O O O O Hf O O O O O O O O O O O O O O Hf Hf Hf O O O O O Hf Hf Hf O O O O O Hf Hf Hf Hf Hf Hf O Hf O Hf Hf O O O O O Hf Hf O O Hf O O O O O O O O Sc O Sc O Sc O O O O P O Sc O O P Sc Sc", "tags": "0110100111100100111001010110001111000011111110111000011100000000001110012211112111212112212221211212122112122121212112121221222211221111212221121111111111111111111111", "positions_angstrom": [[1.5, 6.109, 8.625], [0.338, 1.641, 11.713], [10.08, 9.73, 11.986], [9.453, 1.032, 5.298], [7.965, 5.263, 12.934], [4.208, 8.184, 6.303], [9.647, 2.476, 6.093], [9.527, 5.684, 12.987], [0.178, 8.268, 11.585], [3.703, 9.428, 10.552], [7.488, 3.875, 9.537], [3.072, 6.487, 8.491], [7.533, 4.379, 7.994], [10.345, 4.691, 12.034], [8.498, 3.562, 5.679], [2.8, 2.696, 7.617], [2.232, 1.369, 9.908], [1.113, 3.617, 10.157], [4.603, 8.951, 16.703], [9.347, 2.106, 7.656], [7.524, 4.675, 6.408], [10.215, 4.33, 10.47], [7.769, 8.031, 7.736], [4.269, 7.614, 12.359], [6.704, 9.218, 7.766], [0.107, 6.822, 8.944], [9.864, 7.2, 12.52], [3.265, 4.152, 5.532], [8.193, 6.123, 6.023], [9.105, 8.671, 5.496], [1.677, 2.361, 11.061], [6.28, 3.062, 12.318], [9.358, 0.481, 9.762], [6.713, 1.791, 11.306], [9.963, 10.041, 5.809], [0.976, 9.902, 5.29], [5.645, 8.907, 6.581], [2.952, 1.328, 8.481], [5.654, 0.585, 11.14], [2.766, 2.699, 12.167], [4.882, 6.848, 13.64], [3.289, 7.989, 11.17], [9.579, 0.67, 11.351], [6.62, 4.697, 12.207], [9.769, 5.635, 9.625], [2.338, 2.895, 6.06], [8.126, 1.2, 11.86], [3.461, 6.829, 10.035], [2.07, 4.533, 14.781], [3.351, 7.867, 7.656], [0.69, 3.065, 5.928], [9.98, 10.101, 7.431], [4.397, 5.188, 6.171], [4.946, 10.254, 9.93], [5.946, 9.195, 9.211], [6.808, 4.955, 10.59], [5.934, 4.643, 5.968], [2.359, 10.478, 5.905], [3.961, 5.355, 7.739], [3.424, 9.337, 5.483], [2.252, 0.192, 7.537], [2.692, 1.472, 5.31], [4.458, 0.77, 8.745], [8.807, 7.499, 6.63], [10.143, 7.243, 7.493], [4.354, 6.725, 5.556], [0.009, 8.052, 9.983], [8.928, 3.419, 10.162], [6.714, 2.467, 9.802], [9.003, 0.622, 8.213], [7.481, 0.161, 7.783], [1.78, 8.126, 11.812], [3.982, 5.006, 23.282], [5.132, 3.255, 23.706], [8.228, 8.388, 19.573], [6.846, 8.345, 15.877], [8.713, 0.46, 15.893], [0.256, 10.222, 18.351], [10.382, 3.265, 23.71], [1.62, 1.794, 17.924], [1.568, 6.839, 20.077], [1.612, 3.126, 20.064], [2.69, 3.263, 23.657], [8.566, 9.069, 15.404], [5.452, 5.006, 21.892], [9.303, 3.322, 19.791], [6.873, 6.772, 20.126], [5.451, 8.508, 21.89], [10.378, 10.264, 23.705], [5.508, 3.058, 17.495], [7.937, 10.262, 23.656], [7.979, 8.512, 21.698], [5.453, 1.51, 21.887], [1.034, 6.4, 16.193], [2.687, 10.26, 23.653], [6.77, 1.545, 18.063], [2.561, 9.539, 14.927], [2.731, 1.515, 21.698], [3.822, 6.719, 14.833], [2.729, 8.514, 21.693], [9.457, 1.496, 17.873], [5.129, 10.258, 23.703], [5.127, 6.756, 23.705], [1.859, 8.482, 17.958], [5.717, 10.233, 18.14], [1.317, 10.265, 22.18], [2.961, 1.486, 19.425], [7.98, 5.011, 21.701], [10.378, 6.761, 23.706], [9.748, 8.51, 18.132], [7.935, 6.765, 23.656], [2.493, 1.696, 14.985], [6.571, 3.259, 22.18], [8.112, 1.55, 19.608], [1.321, 3.265, 22.182], [4.882, 1.204, 13.959], [6.975, 8.589, 17.99], [7.982, 1.514, 21.699], [1.608, 10.392, 19.929], [7.939, 3.262, 23.657], [2.901, 5.068, 19.626], [3.98, 8.508, 23.279], [9.23, 8.511, 23.284], [7.891, 5.06, 19.664], [6.567, 6.758, 22.181], [9.233, 5.011, 23.285], [2.686, 6.763, 23.649], [3.985, 1.508, 23.281], [9.327, 6.561, 19.614], [0.179, 3.271, 18.399], [6.568, 10.26, 22.18], [0.202, 8.514, 21.894], [0.41, 3.831, 16.314], [6.796, 3.256, 20.086], [3.969, 6.686, 19.187], [4.405, 3.458, 15.899], [9.234, 1.514, 23.285], [3.022, 8.375, 19.59], [0.203, 1.517, 21.894], [2.731, 5.008, 21.696], [1.316, 6.762, 22.177], [6.49, 4.946, 18.0], [6.775, 10.289, 19.994], [0.201, 5.012, 21.892], [6.126, 7.737, 14.142], [7.221, 3.656, 16.118], [4.254, 1.269, 17.478], [9.291, 10.303, 19.783], [10.092, 5.361, 14.491], [2.892, 7.967, 16.025], [3.984, 3.442, 18.885], [2.505, 3.047, 16.331], [8.9, 4.85, 17.663], [4.182, 0.248, 15.454], [7.51, 6.272, 16.091], [6.53, 10.452, 16.073], [0.202, 10.383, 16.332], [5.36, 5.343, 13.019], [0.81, 5.076, 15.427], [9.621, 1.123, 14.38], [4.045, 2.834, 13.697], [4.099, 10.133, 19.452], [1.423, 4.94, 18.313], [7.578, 4.959, 16.821], [0.38, 6.844, 18.316], [0.994, 0.382, 14.609]]}, "structure_after_r2SCAN": {"cell_angstrom": [10.5, 10.5, 29.0], "elements": "O O O O O Si Si Si Si O Si Si O O O O O O O O Si Si O O Si Si O O O O Si O O Si Si O O Si O O Si Si Si Si O Si O O O O O O Si Si O O O Si O O O O O Si O O O O O Si O O Hf O Hf Hf Hf Hf O O O O O O O O O O O Hf O O O O O O O O O O O O O O Hf Hf Hf O O O O O Hf Hf Hf O O O O O Hf Hf Hf Hf Hf Hf O Hf O Hf Hf O O O O O Hf Hf O O Hf O O O O O O O O Sc O Sc O Sc O O O O P O Sc O O P Sc Sc", "tags": "0110100111100100111001010110001111000011111110111000011100000000001110012211112111212112212221211212122112122121212112121221222211221111212221121111111111111111111111", "positions_angstrom": [[1.5, 6.109, 8.625], [0.351, 1.666, 11.696], [10.126, 9.755, 11.98], [9.453, 1.032, 5.298], [7.944, 5.266, 12.833], [4.208, 8.184, 6.303], [9.647, 2.476, 6.093], [9.499, 5.693, 12.902], [0.156, 8.275, 11.549], [3.688, 9.414, 10.539], [7.453, 3.855, 9.517], [3.072, 6.487, 8.491], [7.533, 4.379, 7.994], [10.362, 4.73, 11.96], [8.498, 3.562, 5.679], [2.8, 2.696, 7.617], [2.204, 1.346, 9.887], [1.058, 3.601, 10.056], [4.59, 8.977, 16.5], [9.347, 2.106, 7.656], [7.524, 4.675, 6.408], [10.185, 4.332, 10.411], [7.769, 8.031, 7.736], [4.203, 7.587, 12.354], [6.704, 9.218, 7.766], [0.102, 6.818, 8.934], [9.814, 7.221, 12.465], [3.265, 4.152, 5.532], [8.193, 6.123, 6.023], [9.105, 8.671, 5.496], [1.659, 2.391, 10.99], [6.286, 3.052, 12.261], [9.377, 0.487, 9.759], [6.703, 1.766, 11.269], [9.963, 10.041, 5.809], [0.976, 9.902, 5.29], [5.645, 8.907, 6.581], [2.952, 1.328, 8.481], [5.649, 0.56, 11.119], [2.785, 2.802, 12.021], [4.88, 6.797, 13.576], [3.263, 7.976, 11.148], [9.587, 0.691, 11.351], [6.6, 4.682, 12.134], [9.736, 5.626, 9.561], [2.338, 2.895, 6.06], [8.113, 1.181, 11.826], [3.468, 6.816, 10.026], [2.03, 4.512, 14.553], [3.351, 7.867, 7.656], [0.69, 3.065, 5.928], [9.98, 10.101, 7.431], [4.397, 5.188, 6.171], [4.934, 10.234, 9.917], [5.938, 9.178, 9.203], [6.738, 4.945, 10.523], [5.934, 4.643, 5.968], [2.359, 10.478, 5.905], [3.961, 5.355, 7.739], [3.424, 9.337, 5.483], [2.252, 0.192, 7.537], [2.692, 1.472, 5.31], [4.458, 0.77, 8.745], [8.807, 7.499, 6.63], [10.143, 7.243, 7.493], [4.354, 6.725, 5.556], [-0.035, 8.055, 9.956], [8.881, 3.426, 10.181], [6.702, 2.434, 9.759], [9.003, 0.622, 8.213], [7.481, 0.161, 7.783], [1.75, 8.105, 11.766], [3.991, 5.019, 23.048], [5.141, 3.268, 23.473], [8.223, 8.396, 19.338], [6.874, 8.347, 15.674], [8.723, 0.448, 15.674], [0.255, 10.235, 18.125], [10.391, 3.278, 23.477], [1.588, 1.76, 17.724], [1.567, 6.871, 19.853], [1.614, 3.127, 19.84], [2.699, 3.276, 23.424], [8.58, 9.057, 15.165], [5.462, 5.019, 21.659], [9.294, 3.32, 19.591], [6.869, 6.78, 19.889], [5.461, 8.521, 21.657], [10.388, 10.277, 23.472], [5.457, 3.06, 17.221], [7.946, 10.275, 23.423], [7.988, 8.525, 21.465], [5.462, 1.522, 21.654], [1.068, 6.381, 16.018], [2.696, 10.273, 23.42], [6.722, 1.581, 17.842], [2.544, 9.481, 14.698], [2.74, 1.528, 21.465], [3.9, 6.629, 14.825], [2.739, 8.526, 21.46], [9.423, 1.504, 17.643], [5.138, 10.272, 23.47], [5.136, 6.77, 23.472], [1.847, 8.513, 17.734], [5.709, 10.251, 17.899], [1.327, 10.278, 21.947], [2.948, 1.488, 19.211], [7.99, 5.024, 21.468], [10.387, 6.774, 23.473], [9.736, 8.529, 17.905], [7.945, 6.778, 23.423], [2.461, 1.636, 14.739], [6.58, 3.272, 21.948], [8.09, 1.557, 19.37], [1.33, 3.278, 21.949], [4.897, 1.232, 13.789], [6.967, 8.607, 17.773], [7.991, 1.527, 21.466], [1.606, 10.392, 19.712], [7.948, 3.275, 23.424], [2.874, 5.085, 19.388], [3.989, 8.521, 23.046], [9.239, 8.524, 23.051], [7.865, 5.059, 19.426], [6.576, 6.771, 21.948], [9.242, 5.024, 23.052], [2.695, 6.776, 23.416], [3.994, 1.521, 23.048], [9.311, 6.554, 19.343], [0.161, 3.262, 18.208], [6.578, 10.273, 21.947], [0.211, 8.526, 21.661], [0.428, 3.814, 16.142], [6.783, 3.272, 19.86], [3.927, 6.701, 18.904], [4.331, 3.456, 15.639], [9.243, 1.527, 23.052], [3.017, 8.395, 19.362], [0.212, 1.53, 21.661], [2.74, 5.021, 21.463], [1.325, 6.775, 21.944], [6.433, 4.942, 17.775], [6.768, 10.307, 19.76], [0.211, 5.026, 21.659], [6.158, 7.686, 13.966], [7.113, 3.698, 15.843], [4.219, 1.281, 17.203], [9.291, 10.324, 19.553], [10.042, 5.363, 14.404], [2.895, 7.957, 15.871], [3.935, 3.453, 18.614], [2.46, 2.952, 16.107], [8.831, 4.764, 17.431], [4.152, 0.22, 15.208], [7.508, 6.29, 15.923], [6.547, 10.452, 15.867], [0.203, 10.386, 16.099], [5.323, 5.298, 12.935], [0.813, 5.06, 15.258], [9.608, 1.115, 14.159], [4.079, 2.884, 13.533], [4.091, 10.154, 19.213], [1.355, 4.96, 18.144], [7.517, 4.952, 16.603], [0.378, 6.871, 18.096], [0.982, 0.312, 14.34]]}, "run_times": ["melt and quench of 2 cells with the learned potential PET-MAD, 64 runs (166 atoms): 2,189 to 5,757 s each on 4 vCPUs (AMD EPYC, Intel Xeon).", "r²SCAN relaxation, 128 runs (166 atoms): 149 to 872 s each on 16 vCPUs (AMD EPYC, Intel Xeon).", "HSE06 single point, 4 runs (166 atoms): 520 to 951 s each on 16 vCPUs (AMD EPYC, Intel Xeon)."]}